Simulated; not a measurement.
{"material": "amorphous Si₀.₆Sc₀.₄O₁.₈ on Ge", "family": "amorphous insulators on silicon, germanium and other cubic channels", "design": {"channel": "Ge", "host": "Si", "guest": "Sc", "share": 0.4, "nitrogen": 0}, "what": "one cell of amorphous Si₀.₆Sc₀.₄O₁.₈", "formula": "Sc16O72Si24", "method": "Quenched from the melt with the learned potential PET-MAD, which also gave the vibrations, and relaxed with its cell in r²SCAN (our DFT code). The gap with vibrations is from one snapshot, so its difference from the gap at rest is noisy. A gap is at Γ. It passes over one filled level for every 20 anions, and up to as many empty ones that are spread over fewer than ten atoms. The optical permittivity is from r²SCAN in VASP.", "check_against_measurements": {"summary": "This method failed its check, against internal photoemission from one group on 12 channels and photoemission from seven groups on silicon. Between channels, a change in the insulator's conduction edge over the channel's valence edge was 0.68 eV off (root mean square), where 0.5 was allowed and predicting no change gives 0.70. A change of insulator was 0.69 eV off for electrons, against 0.64, and 0.87 for holes, against 0.92. Without silica, both were about twice as far off as predicting no change. Against internal photoemission, the conduction edges of insulators other than silica lay 0.5 eV too low on silicon, on average, and 0.5 eV too high on germanium. Barriers for holes were 0.7 eV too high on average, and Al₂O₃'s and HfO₂'s on silicon 0.9 to 2.3 eV too high. Nine of the alloy channels weren't compared, SiGe among them. The channel's gap, which the barrier for electrons subtracts, is unchecked, as are the density, the permittivity and the bonds.", "properties": {}}, "caveats": ["By our own rule, a cell is partly crystallised if its cations' strongest Bragg peak is over half a perfect crystal's. Glassy ones have 0.15 to 0.4 of it, and some lie between.", "The hybrid's gaps of these glasses can miss those of real films by about 2 eV either way. Silica's is 9.9 eV against a measured 8.9 (Afanas'ev and Stesmans, 2000)."], "quench_ps": 13.8, "partly_crystallised": false, "density_g_cm3": 2.71, "optical_permittivity_zz": 2.664, "gap_ev": {"r2scan": 4.817, "hse06": 6.01, "dielectric_dependent_pbe0": 8.142, "dielectric_dependent_pbe0_with_vibrations": 7.738}, "cations": {"Sc": {"anions_around": 5.625, "median_bond_angstrom": 2.116}, "Si": {"anions_around": 4.0, "median_bond_angstrom": 1.627}}, "largest_force_left_ev_angstrom": 0.08, "structure_from_learned_potential": {"lattice_angstrom": [[11.757, 0.0, 0.0], [0.0, 11.757, 0.0], [0.0, 0.0, 11.757]], "sites_fractional": [["O", 0.3128, 0.8159, 0.263], ["Sc", 0.3295, 0.0787, 0.7851], ["Sc", 0.7573, 0.214, 0.8812], ["Sc", 0.8846, 0.4144, 0.4035], ["Si", 0.6307, 0.0911, 0.4175], ["O", 0.5926, 0.199, 0.9263], ["O", 0.8689, 0.2228, 0.458], ["O", 0.77, 0.3717, 0.8198], ["Si", 0.9616, 0.8105, 0.0814], ["O", 0.6586, 0.1493, 0.5404], ["O", 0.099, 0.6212, 0.6214], ["Si", 0.1513, 0.345, 0.4717], ["Sc", 0.9573, 0.2133, 0.1081], ["O", 0.1635, 0.0455, 0.8451], ["O", 0.3876, 0.7597, 0.7911], ["O", 0.9155, 0.5449, 0.2675], ["O", 0.488, 0.9556, 0.8296], ["O", 0.5, 0.9549, 0.1404], ["O", 0.5431, 0.7214, 0.1468], ["Sc", 0.0633, 0.5527, 0.9104], ["Si", 0.3113, 0.0002, 0.5071], ["Si", 0.8396, 0.8567, 0.5846], ["Sc", 0.8184, 0.4219, 0.1189], ["Sc", 0.5521, 0.0337, 0.9668], ["O", 0.9814, 0.0384, 0.4282], ["O", 0.2615, 0.0733, 0.1385], ["Si", 0.0555, 0.1268, 0.8722], ["O", 0.0079, 0.7158, 0.9925], ["O", 0.0844, 0.8687, 0.1164], ["Sc", 0.0804, 0.4908, 0.2254], ["O", 0.3277, 0.6342, 0.1317], ["Si", 0.7367, 0.7268, 0.7856], ["O", 0.9711, 0.8283, 0.5747], ["O", 0.2085, 0.4399, 0.887], ["O", 0.7683, 0.5958, 0.8022], ["O", 0.2576, 0.431, 0.2219], ["Si", 0.6912, 0.7912, 0.3771], ["O", 0.9236, 0.139, 0.2458], ["Si", 0.2584, 0.7736, 0.8392], ["O", 0.9001, 0.4957, 0.9578], ["Si", 0.3388, 0.4595, 0.3323], ["O", 0.1861, 0.8293, 0.7381], ["Si", 0.7737, 0.9117, 0.957], ["Si", 0.844, 0.484, 0.8319], ["O", 0.9274, 0.1027, 0.8211], ["O", 0.8169, 0.2081, 0.6704], ["O", 0.8296, 0.9835, 0.6452], ["O", 0.5361, 0.8561, 0.6391], ["Si", 0.5053, 0.8661, 0.5075], ["Si", 0.8237, 0.6417, 0.2308], ["O", 0.6706, 0.8638, 0.261], ["O", 0.9157, 0.5041, 0.5402], ["O", 0.0239, 0.106, 0.6329], ["O", 0.8057, 0.8115, 0.8696], ["O", 0.3764, 0.0888, 0.9579], ["Si", 0.7573, 0.245, 0.5464], ["O", 0.1431, 0.2045, 0.4755], ["O", 0.5679, 0.7656, 0.4368], ["O", 0.7694, 0.7647, 0.6586], ["O", 0.0446, 0.1023, 0.0078], ["O", 0.0845, 0.2596, 0.8528], ["O", 0.7838, 0.3616, 0.2796], ["O", 0.4746, 0.448, 0.3003], ["O", 0.2517, 0.2718, 0.0113], ["O", 0.9696, 0.4943, 0.7572], ["O", 0.146, 0.6655, 0.2438], ["O", 0.1277, 0.5405, 0.0651], ["Sc", 0.5458, 0.5542, 0.1471], ["Si", 0.8978, 0.0945, 0.6843], ["Si", 0.215, 0.3055, 0.8743], ["O", 0.3526, 0.0594, 0.6219], ["O", 0.7556, 0.0555, 0.3673], ["O", 0.3332, 0.0567, 0.3857], ["O", 0.6599, 0.8789, 0.0316], ["O", 0.728, 0.0305, 0.9069], ["O", 0.7736, 0.8577, 0.4639], ["Sc", 0.6221, 0.3438, 0.3189], ["Si", 0.5901, 0.8475, 0.1496], ["Si", 0.0818, 0.0855, 0.5091], ["Si", 0.023, 0.507, 0.6227], ["O", 0.1714, 0.978, 0.5192], ["O", 0.2567, 0.849, 0.9587], ["O", 0.4565, 0.4709, 0.0234], ["O", 0.3034, 0.2433, 0.7927], ["O", 0.8854, 0.9171, 0.036], ["O", 0.2814, 0.3856, 0.4366], ["O", 0.6043, 0.7504, 0.816], ["O", 0.7373, 0.5828, 0.1406], ["O", 0.3265, 0.5977, 0.36], ["O", 0.6309, 0.3936, 0.1409], ["Sc", 0.535, 0.3201, 0.0314], ["Sc", 0.1242, 0.7821, 0.5938], ["Sc", 0.1746, 0.715, 0.0635], ["Si", 0.8801, 0.1119, 0.3685], ["O", 0.062, 0.3926, 0.3765], ["O", 0.2059, 0.6579, 0.8912], ["O", 0.8893, 0.7539, 0.1843], ["O", 0.4372, 0.2231, 0.1266], ["O", 0.3665, 0.8694, 0.5002], ["O", 0.5772, 0.185, 0.3353], ["Sc", 0.3613, 0.9733, 0.2473], ["Sc", 0.1708, 0.9805, 0.0212], ["O", 0.1086, 0.3976, 0.5936], ["O", 0.9891, 0.3699, 0.1439], ["Sc", 0.2876, 0.4749, 0.0531], ["Si", 0.2831, 0.6814, 0.2584], ["Si", 0.5028, 0.8312, 0.7701], ["Si", 0.3321, 0.168, 0.0625], ["O", 0.7149, 0.3638, 0.4962], ["O", 0.8162, 0.2603, 0.0294], ["O", 0.7496, 0.6716, 0.3439], ["O", 0.5511, 0.9813, 0.4438]]}, "structure_after_r2scan": {"lattice_angstrom": [[11.467, -0.461, 0.211], [-0.461, 11.417, 0.029], [0.211, 0.029, 11.934]], "sites_fractional": [["O", 0.3308, 0.8377, 0.2544], ["Sc", 0.3323, 0.0629, 0.7812], ["Sc", 0.7612, 0.1964, 0.8833], ["Sc", 0.8664, 0.4246, 0.4083], ["Si", 0.6156, 0.0834, 0.4236], ["O", 0.5882, 0.1879, 0.9031], ["O", 0.8639, 0.2267, 0.462], ["O", 0.7328, 0.3724, 0.8435], ["Si", 0.9568, 0.8326, 0.1163], ["O", 0.6366, 0.1757, 0.5266], ["O", 0.1135, 0.6282, 0.6366], ["Si", 0.1445, 0.3562, 0.4595], ["Sc", 0.9467, 0.1985, 0.1137], ["O", 0.1602, 0.0489, 0.8414], ["O", 0.3741, 0.7281, 0.8211], ["O", 0.913, 0.5472, 0.2631], ["O", 0.4747, 0.9436, 0.8298], ["O", 0.5203, 0.951, 0.1284], ["O", 0.5271, 0.7082, 0.1727], ["Sc", 0.0803, 0.5048, 0.8884], ["Si", 0.3117, 0.0003, 0.5117], ["Si", 0.8413, 0.8427, 0.5878], ["Sc", 0.8265, 0.4254, 0.12], ["Sc", 0.5395, 0.0298, 0.9654], ["O", 0.9726, 0.0366, 0.4403], ["O", 0.2786, 0.0967, 0.1522], ["Si", 0.0623, 0.1358, 0.8744], ["O", 0.9734, 0.7191, 0.0413], ["O", 0.0901, 0.8893, 0.131], ["Sc", 0.084, 0.4895, 0.2187], ["O", 0.3189, 0.6638, 0.0969], ["Si", 0.7375, 0.7295, 0.8], ["O", 0.9765, 0.8228, 0.5773], ["O", 0.2522, 0.4514, 0.8699], ["O", 0.7617, 0.5971, 0.8311], ["O", 0.2617, 0.4365, 0.2015], ["Si", 0.6769, 0.7764, 0.3878], ["O", 0.9167, 0.1301, 0.2569], ["Si", 0.2438, 0.775, 0.8381], ["O", 0.9078, 0.4765, 0.9479], ["Si", 0.3447, 0.468, 0.3079], ["O", 0.2176, 0.8525, 0.7308], ["Si", 0.7777, 0.9027, 0.9764], ["Si", 0.8335, 0.4816, 0.8353], ["O", 0.9288, 0.1091, 0.8247], ["O", 0.8048, 0.1937, 0.678], ["O", 0.8299, 0.9719, 0.6506], ["O", 0.5068, 0.8195, 0.649], ["Si", 0.482, 0.8429, 0.5207], ["Si", 0.8247, 0.6491, 0.2415], ["O", 0.6565, 0.8605, 0.2799], ["O", 0.9361, 0.5419, 0.5144], ["O", 0.0253, 0.1199, 0.635], ["O", 0.8169, 0.8241, 0.8715], ["O", 0.3637, 0.0821, 0.963], ["Si", 0.7569, 0.25, 0.5583], ["O", 0.145, 0.2126, 0.466], ["O", 0.5474, 0.7467, 0.4485], ["O", 0.7684, 0.7479, 0.6694], ["O", 0.0573, 0.1177, 0.0092], ["O", 0.108, 0.2739, 0.8515], ["O", 0.7484, 0.358, 0.2818], ["O", 0.479, 0.4358, 0.2724], ["O", 0.2819, 0.2867, 0.0035], ["O", 0.948, 0.4845, 0.7401], ["O", 0.1523, 0.6679, 0.2319], ["O", 0.1263, 0.527, 0.0459], ["Sc", 0.5717, 0.5512, 0.1414], ["Si", 0.8971, 0.0914, 0.6897], ["Si", 0.2507, 0.3109, 0.8676], ["O", 0.3627, 0.0599, 0.6211], ["O", 0.7448, 0.0456, 0.3905], ["O", 0.3375, 0.0597, 0.3932], ["O", 0.6824, 0.8269, 0.0543], ["O", 0.7178, 0.0175, 0.9339], ["O", 0.7692, 0.8374, 0.4735], ["Sc", 0.5903, 0.2991, 0.241], ["Si", 0.5919, 0.8363, 0.1612], ["Si", 0.0802, 0.0909, 0.5116], ["Si", 0.0204, 0.5187, 0.6125], ["O", 0.1665, 0.9854, 0.5271], ["O", 0.2385, 0.8515, 0.9542], ["O", 0.478, 0.4875, 0.0093], ["O", 0.3335, 0.2398, 0.7903], ["O", 0.8885, 0.9348, 0.0543], ["O", 0.2788, 0.4047, 0.4189], ["O", 0.602, 0.7523, 0.8299], ["O", 0.7509, 0.5939, 0.1377], ["O", 0.3476, 0.6106, 0.3209], ["O", 0.6504, 0.3914, 0.0945], ["Sc", 0.5709, 0.3535, 0.9584], ["Sc", 0.1379, 0.7928, 0.5945], ["Sc", 0.1443, 0.7121, 0.0545], ["Si", 0.8742, 0.1084, 0.3814], ["O", 0.0531, 0.395, 0.3685], ["O", 0.149, 0.6681, 0.8734], ["O", 0.8852, 0.7828, 0.2295], ["O", 0.4775, 0.2321, 0.1015], ["O", 0.3395, 0.8562, 0.5108], ["O", 0.5556, 0.1353, 0.3152], ["Sc", 0.3913, 0.0038, 0.2507], ["Sc", 0.1845, 0.9959, 0.0263], ["O", 0.0989, 0.4052, 0.5811], ["O", 0.9824, 0.3617, 0.1476], ["Sc", 0.3046, 0.4974, 0.0381], ["Si", 0.2958, 0.7006, 0.2305], ["Si", 0.49, 0.8112, 0.7829], ["Si", 0.3525, 0.1827, 0.0607], ["O", 0.7551, 0.3861, 0.5473], ["O", 0.8153, 0.2439, 0.0284], ["O", 0.7283, 0.6543, 0.3461], ["O", 0.5382, 0.9693, 0.4737]]}, "run_times": ["r²SCAN and HSE06 on the channel's crystal in our DFT code (8 atoms): 44 s on 16 vCPUs (Intel Xeon).", "melt, quench and vibrations of the glass with PET-MAD, 6 runs (112 atoms): 978 to 3,005 s each on 4 vCPUs (AMD EPYC, Intel Xeon).", "r²SCAN relaxation of the glass in our DFT code, 6 runs (112 atoms): 117 to 459 s each on 16 vCPUs (AMD EPYC).", "levels of the glass in our DFT code, once with HSE06 and twice with dielectric-dependent PBE0, 6 runs (112 atoms): 226 to 379 s each on 16 vCPUs (AMD EPYC, Intel Xeon).", "melt and quench of the insulator on the channel with PET-MAD, 10 runs (244 atoms): 617 to 1,587 s each on 16 vCPUs (AMD EPYC, Intel Xeon).", "r²SCAN relaxation of the stack in our DFT code, 10 runs (244 atoms): 232 to 1,167 s each on 16 vCPUs (AMD EPYC, Intel Xeon)."]}